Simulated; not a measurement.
{"formula": "CoPS3", "space_group": "C2/m", "property": "relaxed structure and ground state", "method": {"name": "HSEsol", "program": "dft", "in_general": "The crystal is relaxed with density functional theory in a plane-wave PAW code, using HSEsol, a hybrid of PBEsol with a quarter of exact exchange at short range, with spin. DFT starts from a learned potential's guess (PET-MAD or PET-OMat) where that lies near the starting structure, and from the starting structure too where the guess goes far. A few collinear magnetic orders are tried wherever a moment survives, and the relaxation keeps the starting symmetry unless such an order lowers it. All this is at 0 K, for perfectly ordered crystals, without zero-point energy, spin–orbit coupling, a Hubbard U or long-range dispersion forces. Here r²SCAN relaxes each crystal first and searches its magnetic orders. HSEsol then relaxes it again on a coarser k-mesh, and its energy is corrected to the usual mesh by the change that r²SCAN shows between the two. In HSE06, where we tested it, that leaves an error of about 2 meV per atom in an insulator, and up to 20 in a metal. Where both functionals give a crystal no moments and a gap of over 0.15 eV, and r²SCAN shows that the coarser mesh displaces its structure, that is corrected in the same way.", "caveats": ["The hcp Co that was compared keeps the crystal's symmetry. In our tests in HSE06, a state of its d orbitals with lower symmetry lay up to 0.11 eV per atom below that, though still above fcc Co.", "HSEsol keeps HSE06's screening length, which HSE06's authors chose partly by its agreement with 13 solids' measured band gaps, and this crystal may have been among them."]}, "notes": ["The hcp Co that was compared keeps the crystal's symmetry. In our tests in HSE06, a state of its d orbitals with lower symmetry lay up to 0.11 eV per atom below that, though still above fcc Co."], "values": {"volume_Å3_per_atom": 19.48, "density_g_per_cm3": 3.17, "formation_energy_eV_per_atom": -0.524, "band_gap_eV": 2.67, "least_direct_gap_eV": 2.68, "magnetic_order": "antiferromagnetic", "net_spin_moment_μB_per_formula_unit": 0.0, "largest_atomic_spin_moment_μB": 2.56}, "structure": {"cell": {"a": 5.856, "b": 10.161, "c": 6.84, "beta": 106.83}, "sites": [["Co", "4g", 0, 0.1674, 0], ["P", "4i", 0.4439, 0, 0.8356], ["S", "4i", 0.2428, 0, 0.2344], ["S", "8j", 0.2521, 0.1682, 0.7651]], "relaxed_in": "HSEsol", "starting_structure": "a calculated one from the Materials Project", "before_relaxation": {"space_group": "C2/m", "cell": {"a": 5.77, "b": 9.993, "c": 6.86, "beta": 106.34}, "sites": [["Co", "4g", 0, 0.1667, 0], ["P", "4i", 0.4443, 0, 0.8357], ["S", "4i", 0.2189, 0, 0.2182], ["S", "8j", 0.25, 0.1773, 0.7826]]}}, "notes_on_the_results": {"notes": ["Relaxed CoPS₃: space group C2/m, 10 atoms in the primitive cell, 19.48 Å³ per atom, 3.17 g/cm³", "Neighbours: Co has 6 S at 2.48 Å [CoS₆ octahedron, angles 85 to 95°]. P has 3 S at 2.03 Å and 1 P at 2.15 Å. S1 has 1 P at 2.03 Å and 2 Co at 2.48 Å. S2 has 1 P at 2.03 Å and 2 Co at 2.48 Å. The shortest Co–Co distance is 3.37 Å.", "The strongest bonds, judged by their lengths, form layers, and the shortest contact between those is P–S at 3.94 Å.", "Formation energy: −0.524 eV per atom, from ferromagnetic fcc Co (space group Fm-3m; HSEsol puts this form 172 meV per atom lower than hcp Co), black P (space group Cmce; measured enthalpies usually start from red P or else from white P, which lies higher) and orthorhombic S₈ (space group Fddd).", "Magnetism: antiferromagnetic, with no net moment. Spins are parallel out to 3.37 Å, and opposed in all of the Co–Co pairs at 3.40 Å. The moments within atomic spheres, whose radii are about 0.4 of each atom's shortest bond and so grow with it, are Co ±2.56, S2 ±0.05 μB. r²SCAN searched the magnetic orders from 24 collinear starts, and its best with opposed spins was then relaxed in HSEsol, as were parallel spins. In HSEsol it lies 21 meV per Co below them. In r²SCAN itself, the best order with opposed spins lies 36 meV per Co below parallel spins.", "r²SCAN had relaxed the crystal to 19.87 Å³ per atom.", "Band gap (HSEsol): 2.67 eV, indirect. The least direct gap is 2.68 eV. That is in the zone of the magnetic cell, which is twice as large as the crystal's primitive cell and folds its bands. On this structure r²SCAN's gap is 0.85 eV, and its least direct gap is 0.89 eV."]}, "run_times": {"this_calculation": ["The learned potential PET-OMat, first guess at the structure, which DFT may not use (10 atoms): 9 s on 4 vCPUs (AMD EPYC).", "r²SCAN single point, 4 runs: from 11 s (10 atoms, 180 k-points, light settings) to 26 s (20 atoms, 32 k-points, spin-polarised) on 4 vCPUs (Intel Xeon), summing to 76 s.", "r²SCAN single point, 31 runs (spin-polarised): from 4 s (10 atoms, 180 k-points, light settings) to 17 s (20 atoms, 96 k-points, light settings) on 16 vCPUs, summing to 4.9 min.", "r²SCAN relaxation, 12 runs (spin-polarised): from 12 s (20 atoms, 50 k-points, 7 steps) to 58 s (20 atoms, 270 k-points, 5 steps) on 16 vCPUs, summing to 5.8 min.", "HSEsol single point, 4 runs (spin-polarised): from 1.9 min (10 atoms, 4×4×4 k-mesh) to 21 min (20 atoms, 32 k-points) on 16 vCPUs, summing to 40 min.", "PBEsol+U single point, 8 runs (spin-polarised): from 7 s to 13 s (both of those: 10 atoms, 18 k-points) on 4 vCPUs (Intel Xeon), summing to 79 s.", "PBEsol+U search for the lowest filling of the orbitals, 2 runs (spin-polarised, light settings): 42 s (20 atoms, 9 k-points) and 66 s (10 atoms, 18 k-points) on 4 vCPUs (Intel Xeon).", "HSEsol relaxation, 2 runs (spin-polarised): 7.6 min (10 atoms, 4×4×4 k-mesh, 6 steps) and 52 min (20 atoms, 32 k-points, 7 steps) on 16 vCPUs (AMD EPYC).", "r²SCAN single point with band energies, 3 runs (20 atoms, 120 k-points, spin-polarised): from 13 s (bands at 10 k-points) to 28 s (bands at 115 k-points) on 16 vCPUs, summing to 66 s.", "HSEsol single point with band energies (20 atoms, 24 k-points, bands at 2 k-points, spin-polarised): 5.3 min on 16 vCPUs (AMD EPYC).", "Together these used 31 vCPU-hours."]}}